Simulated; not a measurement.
{"formula": "Tc", "space_group": "P6_3/mmc", "property": "relaxed structure and ground state", "method": {"name": "optB88-vdW", "program": "VASP 6.6.1", "in_general": "The crystal is relaxed with density functional theory in VASP, a plane-wave PAW code, using optB88-vdW, a nonlocal van der Waals functional, with spin. DFT starts from a learned potential's guess (PET-MAD or PET-OMat) where that lies near the starting structure, and from the starting structure too where the guess goes far. A few collinear magnetic orders are tried wherever a moment survives, and the relaxation keeps the starting symmetry unless such an order lowers it. All this is at 0 K, for perfectly ordered crystals, without zero-point energy, spin–orbit coupling or a Hubbard U. VASP gives the energies, forces and stresses, and our own optimiser moves the atoms and the cell, with the stress corrected for the finite cutoff."}, "notes": ["Technetium has no stable isotope, so this crystal is radioactive."], "structure": {"cell": {"a": 2.756, "c": 4.401}, "sites": [["Tc", "2c", "1/3", "2/3", 0.25]], "relaxed_in": "optB88-vdW", "starting_structure": "a measured one from the Crystallography Open Database", "before_relaxation": {"space_group": "P6_3/mmc", "cell": {"a": 2.74, "c": 4.398}, "sites": [["Tc", "2c", "1/3", "2/3", 0.25]]}}, "values": {"volume_Å3_per_atom": 14.47, "density_g_per_cm3": 11.24, "formation_energy_eV_per_atom": 0.0, "band_gap_eV": 0.0, "magnetic_order": "none"}, "measured": ["Measured at an unlisted temperature: a = 2.740 Å and c = 4.398 Å (Trzebiatowski and Rudzinski, Journal of the Less-Common Metals 6, 244, 1964; COD 1541062). The relaxed volume is 1.2% larger."], "notes_on_the_results": {"notes": ["Relaxed Tc: space group P6_3/mmc, 2 atoms in the primitive cell, 14.47 Å³ per atom, 11.24 g/cm³", "Neighbours: Tc has 12 Tc (6 at 2.72 and 6 at 2.76 Å) [anticuboctahedron].", "Formation energy: 0.000 eV per atom, from hcp Tc (space group P6_3/mmc).", "Magnetism: no moments. No lower state came from starting with parallel or opposed spins.", "Band gap (optB88-vdW): none, so it is a metal. The density of states at the Fermi level, averaged over about 0.1 eV, is 0.97 per eV per atom."]}, "run_times": {"this_calculation": ["VASP, optB88-vdW single point, 6 runs (light settings): from 13 s (2 atoms, 1,764 k-points) to 75 s (4 atoms, 882 k-points, spin-polarised) on 16 vCPUs, summing to 4.0 min.", "The learned potential PET-OMat, finite-difference Hessian to precondition DFT's relaxation, 2 runs (2 atoms): 9 s each on 4 vCPUs (AMD EPYC).", "VASP, optB88-vdW relaxation, 2 runs (2 atoms): 64 s (4,332 k-points, 3 steps) and 84 s (1,764 k-points, 4 steps) on 16 vCPUs (AMD EPYC).", "VASP, optB88-vdW single point with band energies (2 atoms, 1,764 k-points, bands at 300 k-points): 27 s on 16 vCPUs (Intel Xeon).", "Together these used 1.9 vCPU-hours."]}}